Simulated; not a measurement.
{"formula": "Mg2InNbN4", "space_group": "Pmn2_1", "property": "band gap under pressure", "method": {"name": "r²SCAN, from cells of slightly less and more volume with the shape and atoms relaxed, at 0 K", "program": "dft", "known_error": "In our tests of r²SCAN on nine mostly stiff crystals without moments, the gap's dE/d ln V was on average 1.0 eV from the measured one and its dE/dP 7 meV per GPa, though a soft crystal's error per GPa can be many times that."}, "notes": ["The remaining notes are on the crystal's structure and ground state.", "The gap in r²SCAN is typically 20 to 30% too narrow, by our tests."], "values": {"gap_slope_with_pressure_meV_per_GPa": 37.4, "gap_slope_with_log_volume_eV": -5.03, "least_direct_gap_slope_with_log_volume_eV": -5.29, "hydrostatic_bulk_modulus_GPa": 135}, "structure": {"cell": {"a": 6.859, "b": 5.931, "c": 5.389}, "sites": [["Mg", "4b", 0.2488, 0.1661, 0], ["In", "2a", 0, 0.3347, 0.4992], ["Nb", "2a", 0, 0.6707, 0.9949], ["N", "2a", 0, 0.3538, 0.0951], ["N", "2a", 0, 0.6785, 0.6355], ["N", "4b", 0.2335, 0.8289, 0.1095]], "relaxed_in": "r²SCAN", "starting_structure": "a calculated one from the Alexandria database"}, "ground_state": {"method": "r²SCAN", "program": "dft", "energy_above_hull_meV_per_atom": 34, "band_gap_eV": 3.0, "magnetic_order": "none"}, "notes_on_the_results": {"notes": ["With 2% less and more volume (steps of 0.02 in ln V), and the shape and atoms relaxed, the pressure changes by +2.80 and −2.58 GPa, which is a bulk modulus of 135 GPa. Each 1% of volume changes a by 0.24%, b by 0.31% and c by 0.45%.", "The r²SCAN gap changes by +101 meV when squeezed and by −100 meV when stretched, so dE/d ln V is −5.03 eV and dE/dP is 37.4 meV per GPa.", "The least direct gap changes by +106 meV when squeezed and by −106 meV when stretched, so its dE/d ln V is −5.29 eV and its dE/dP is 39.3 meV per GPa."]}, "run_times": {"this_property": ["r²SCAN relaxation in a fixed cell, 8 runs (16 atoms, 180 k-points): from 8 s (2 steps) to 23 s (5 steps) on 16 vCPUs, summing to 2.1 min.", "r²SCAN single point with band energies, 3 runs (16 atoms, 48 k-points, bands at 43 k-points): 19 to 20 s each on 4 vCPUs (AMD EPYC), summing to 59 s.", "Together these used 37 vCPU-minutes."]}}